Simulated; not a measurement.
{"formula": "PuHBr4", "space_group": "P-1", "property": "electric field gradients and quadrupole couplings", "method": {"name": "r²SCAN+rVV10", "program": "dft", "known_error": "In our tests on 74 crystals, none a known magnet or with a U, 83 quadrupole couplings lay typically 10% from the measured ones, but small ones can be far off, and in four salts with nearly degenerate d orbitals Fe's Mössbauer splittings were mostly 1.6 to 3 times too large."}, "notes": ["The gradients are for atoms at rest. Vzz is the tensor's principal value of largest size. A coupling is the size of eQVzz/h, for the isotope's tabulated quadrupole moment Q (Stone, IAEA, INDC(NDS)-0833, 2021). A site's number counts its element's sites in the structure's order.", "Spin–orbit coupling is left out, which can move the gradients at and beside Pu. In our tests it moved some heavy elements' by next to nothing, and Bi's in Bi₂Se₃ by over half.", "The gradients are those of the magnetic state, whose order, uneven filling of the orbitals or slight distortion can give a site a gradient or an asymmetry that the structure's symmetry forbids. Where it makes a site's atoms differ, the largest is given. An NQR line leaves out the hyperfine field of that order, which would split it.", "Our tests had no ²H.", "The remaining notes are on the crystal's structure and ground state.", "A partly filled 5f shell has several states in r²SCAN, and a calculation can end in one that is up to 0.1 eV per atom above the lowest, with another gap and another ranking of the magnetic orders. An order of the 5f electrons can distort a crystal far more here than it really does: in our tests it strained a cubic one by 3.5%.", "r²SCAN puts the filled 5f levels of plutonium too high and the empty ones too low, so the real gap may be much wider than r²SCAN's, as it was by 1.5 to 2 eV in our tests of three dioxides.", "With spin–orbit coupling a gap in r²SCAN+rVV10 is usually too narrow, so it needn't be nearer the real one than the gap without.", "r²SCAN+rVV10 can choose the wrong magnetic order, or give one to a crystal that really has none."], "caution": "The crystal's structure or ground state is in some doubt; see the notes after the results.", "values": {"sites": {"Pu": {"Vzz_1e21_V_per_m2": null}, "H": {"Vzz_1e21_V_per_m2": 0.59, "asymmetry": 0.03, "isotope": "2H", "quadrupole_coupling_size_MHz": 0.041, "highest_NQR_line_MHz": 0.031}, "Br1": {"Vzz_1e21_V_per_m2": -9.68, "asymmetry": 0.31, "Vzz_axis": "at 85° to its shortest bond (to Pu)", "isotope": "79Br", "quadrupole_coupling_size_MHz": 72.3, "highest_NQR_line_MHz": 36.7}, "Br2": {"Vzz_1e21_V_per_m2": -8.43, "asymmetry": 0.23, "Vzz_axis": "at 89° to its shortest bond (to Pu)", "isotope": "79Br", "quadrupole_coupling_size_MHz": 62.9, "highest_NQR_line_MHz": 31.8}, "Br3": {"Vzz_1e21_V_per_m2": 34.7, "asymmetry": 0.43, "Vzz_axis": "towards a neighbouring H", "isotope": "79Br", "quadrupole_coupling_size_MHz": 259, "highest_NQR_line_MHz": 133}, "Br4": {"Vzz_1e21_V_per_m2": 21.0, "asymmetry": 0.73, "Vzz_axis": "towards a neighbouring H", "isotope": "79Br", "quadrupole_coupling_size_MHz": 157, "highest_NQR_line_MHz": 85.0}}}, "structure": {"cell": {"a": 6.274, "b": 7.352, "c": 7.966, "alpha": 92.28, "beta": 90.85, "gamma": 95.19}, "sites": [["Pu", "2i", 0.0067, 0.2451, 0.364], ["H", "2i", 0.4844, 0.7387, 0.8777], ["Br", "2i", 0.2464, 0.5946, 0.3787], ["Br", "2i", 0.2507, 0.0942, 0.6263], ["Br", "2i", 0.2714, 0.5971, 0.8832], ["Br", "2i", 0.2767, 0.1038, 0.1166]], "relaxed_in": "r²SCAN+rVV10", "starting_structure": "a calculated one from the Alexandria database"}, "ground_state": {"method": "r²SCAN+rVV10", "program": "dft", "energy_above_hull_meV_per_atom": 57, "magnetic_order": "ferromagnetic", "kind_of_order_is_decided_in_this_method": false}, "notes_on_the_results": {"notes": ["In 10²¹ V/m², Vzz comes out as +13.9 (asymmetry 0.74) at Pu. That isn't given as a value, since the f shell may be partly filled, and this calculation can't be relied on for which of its orbitals are filled.", "By Löwdin's projections, Br1's p orbital along the axis of Vzz holds 1.82 electrons, and the two across it 1.73 each on average; Br3's p orbital along the axis of Vzz holds 1.49 electrons, and the two across it 1.87 each on average; Br4's p orbital along the axis of Vzz holds 1.61 electrons, and the two across it 1.84 each on average. These counts move charge from anions to cations, so they compare only between sites with like neighbours, and to about 0.03 electron. In our tests such counts followed large changes of a gradient, but not always those of about 10%.", "The remaining notes are on the crystal's structure and ground state.", "The crystal's relaxation began in space group C2/c with 12 atoms in the primitive cell, and didn't keep that symmetry.", "The ground state's moments on plutonium are the spins alone, without the orbital moments that spin–orbit coupling brings. The real moments on plutonium, and their order, may be quite different, or they may vanish.", "The magnetic order is undecided, since the lowest states are too close to rank with confidence.", "The gap depends on the order: in r²SCAN+rVV10 and on the same k-points, another state, with opposed spins and no net moment, has a gap that is 0.13 eV wider."]}, "run_times": {"this_property": ["r²SCAN+rVV10 single point with electric field gradients (24 atoms, 48 k-points, spin-polarised): 21 min on 16 vCPUs (Intel Xeon).", "r²SCAN+rVV10 single point (24 atoms, 48 k-points, spin-polarised): 17 min on 16 vCPUs (Intel Xeon).", "Together these used 10 vCPU-hours."]}}